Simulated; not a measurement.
{"formula": "KY(TeO3)2", "space_group": "Pnma", "property": "an insulator's band gap by Slater's half-occupation idea, a semilocal stand-in for GW", "method": {"name": "the DFT-1/2 method, starting from the crystal as relaxed in r²SCAN", "program": "VASP 6.6.1; Quantum ESPRESSO 7.5 for the free atoms' tabulated potentials", "run_in": "PBEsol-1/2", "in_general": "Ferreira, Marques and Teles's method (2008) adds to PBEsol the change in an atom's potential on losing half an electron, cut off to give the widest gap. It is self-consistent, without spin–orbit coupling. Against Tran and Blaha's measured gaps (2017), ours average 0.3 eV too wide for 32 semiconductors (at worst 1.0), and too narrow for five wide-gap oxides (0.5), seven wide-gap halides (1.0), and copper(I) oxide and halides (0.9). Quantum ESPRESSO's atomic code gives that change in the potential, and VASP the levels. Our own scripts trim the change, add it to the PAW data, choose the shells and radii, and find the band edges.", "caveats": ["Its base functional and its rule for d shells were kept here partly because the alternatives overshot measured gaps further, and this crystal may have been among those compared."]}, "structure": {"cell": {"a": 13.617, "b": 6.013, "c": 8.601}, "sites": [["K", "4c", 0.1277, 0.25, 0.002], ["Y", "4c", 0.4086, 0.25, 0.7882], ["Te", "4c", 0.1975, 0.25, 0.5055], ["Te", "4c", 0.4205, 0.25, 0.2205], ["O", "4c", 0.3318, 0.25, 0.5534], ["O", "4c", 0.4791, 0.25, 0.0242], ["O", "8d", 0.0099, 0.5135, 0.8065], ["O", "8d", 0.2012, 0.0106, 0.368]], "relaxed_in": "r²SCAN", "starting_structure": "a measured one from the Crystallography Open Database"}, "values": {"band_gap_in_PBEsol-1/2_in_eV": 4.26, "excess_of_the_least_direct_gap_over_the_band_gap_in_PBEsol-1/2_in_eV": 0}, "notes_on_the_results": {"notes": ["Band gap in PBEsol-1/2, by VASP, on the structure that r²SCAN gave: 4.26 eV, direct, at Γ.", "In plain PBEsol, the valence top's projection on the atoms' orbitals is 77% O p and 13% Te p. Half an electron was taken from O 2p.", "The radius was scanned on a coarser k-mesh, where plain PBEsol gives a gap of 3.06 eV. With O 2p's potential cut off at 1.24, 1.45 and 1.70 Å, the gap is 4.08, 4.25 and 4.22 eV, so 1.53 Å was taken, at the peak of a curve through those.", "With the correction, Te 5p holds 17% of the top on that mesh, short of the quarter from which a shell is corrected. Correcting it too, with a quarter of an electron from each bonded shell, would give 3.76 eV there, in place of 4.26. With the correction, Te 5s holds 15% of the top on that mesh, short of the quarter from which a shell is corrected. Correcting it too would give 4.53 eV there, in place of 4.26. That threshold is only a convention, and a like crystal may fall on its other side.", "With the correction, the projection is 66% O p, 17% Te p and 15% Te s at the valence top, and 40% Te p, 37% O p and 15% Te d at the conduction bottom.", "Band gap in r²SCAN itself, by our DFT code in the ground state: 3.45 eV, direct, at Γ."]}, "run_times": {"this_calculation": ["VASP, PBEsol-1/2 ground state and band-edge search, with the coarser runs that choose the correction (40 atoms, 18 k-points): 47 min on 16 vCPUs (AMD EPYC)."]}}